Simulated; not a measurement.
{"formula": "Lu2C3", "space_group": "I-43d", "property": "relaxed structure and formation energy", "method": {"name": "r²SCAN", "program": "dft", "known_error": "On alloys and other crystals with few anions or none in our tests, it missed measured formation enthalpies by 0.05 eV per atom and volumes by 1.5% on average. Its competing phases and elements may have used any of our builds. Put on one zero, their energies agreed within 0.13 meV per atom in nine of ten, but about one magnetic run in fifty ended in another state."}, "notes": ["A learned potential took the relaxation's first steps, and DFT finished it. No distortion of lower symmetry was looked for, except any that an order of spins or orbitals brings, so the crystal may be unstable against one.", "The hull is built from a list of measured and predicted phases of these elements, in the same method. Most of those were relaxed by a learned potential and then loosely by DFT, which in a few left the potential's cell as it was.", "The states at the Fermi level are averaged over about 0.1 eV.", "The formation energy is relative to hcp Lu (ferromagnetic in r²SCAN, unlike the real metal; the moments lower that metal by about 25 meV per Lu atom) and graphite.", "Our list of phases has no other structure of this formula, so none was compared."], "values": {"formation_energy_eV_per_atom": -0.371, "energy_above_hull_meV_per_atom": 112, "cohesive_energy_eV_per_atom": 6.67, "band_gap_eV": 0.0, "states_at_fermi_level_per_eV_per_atom": 0.23, "unenhanced_sommerfeld_coefficient_mJ_per_K2_per_mol_of_atoms": 0.54, "density_g_per_cm3": 10.13, "volume_Å3_per_atom": 12.65, "magnetic_order": "none", "dimensions_of_bonding": 3, "is_polar": false, "nearest_neighbours_Å": {"C–C": 1.34, "Lu–C": 2.42}, "neighbours": {"Lu": "9 C (3 at 2.42, 3 at 2.53 and 3 at 2.73 Å) and 11 Lu (3 at 3.29, 2 at 3.45 and 6 at 3.63 Å)", "C": "1 C at 1.34 Å and 6 Lu (2 at 2.42, 2 at 2.53 and 2 at 2.73 Å)"}, "lowest_mixture_of_other_formulas": [{"formula": "Lu3C4", "space_group": "P4/mnc", "share_of_atoms": 0.56, "formation_energy_eV_per_atom": -0.508, "structure_is_from": "the Materials Project"}, {"formula": "Lu4C7", "space_group": "P2_1/c", "share_of_atoms": 0.44, "formation_energy_eV_per_atom": -0.452, "structure_is_from": "the Materials Project"}], "energy_above_that_mixture_meV_per_atom": 112}, "measured": ["Measured: band gap 0 eV (Pu2C3 type, a metal, no gap).", "Measured: density 9.88 g/cm³ (Pu2C3 type, X-ray density; prepared at 70 kbar, 1300 C, X-ray diffraction)."], "structure": {"cell": {"a": 7.969}, "sites": [["Lu", "16c", 0.0497, 0.0497, 0.0497], ["C", "24d", 0.291, 0, 0.25]], "relaxed_in": "r²SCAN", "before_relaxation": {"source": "a calculated one from the Materials Project", "space_group": "I-43d", "cell": {"a": 8.011}, "sites": [["Lu", "16c", 0.0501, 0.0501, 0.0501], ["C", "24d", 0.291, 0, 0.25]]}}, "notes_on_the_results": {"notes": ["Through its 9 C, Lu shares faces with 11 Lu, edges with 3 Lu, and corners with 6 Lu.", "The relaxed crystal is itself among the listed phases, one from the Materials Project, and the Materials Project or the COD lists a sample in its space group.", "No lower state came from starting with parallel spins.", "It has no gap, as the valence and conduction bands overlap, by at least 0.28 eV."]}, "run_times": {"relaxation_and_ground_state": ["r²SCAN single point, 5 runs (20 atoms): from 7 s (5×5×5 k-mesh, light settings) to 34 s (32 k-points, spin-polarised) on 4 vCPUs, summing to 84 s.", "r²SCAN relaxation (20 atoms, 6×6×6 k-mesh, 5 steps): 12 s on 16 vCPUs (Intel Xeon).", "r²SCAN single point with band energies, 4 runs (20 atoms, 6×6×6 k-mesh): from 14 s (bands at 50 k-points) to 41 s (bands at 132 k-points) on 16 vCPUs (Intel Xeon), summing to 1.7 min.", "r²SCAN single point with band energies, 2 runs (20 atoms, 6×6×6 k-mesh): 18 s (bands at 19 k-points) and 30 s (bands at 25 k-points) on 4 vCPUs.", "Together these used 40 vCPU-minutes."]}}